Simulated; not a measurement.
{"property": "core-level binding energies and their shifts (XPS)", "surface": "bare AlN(10-10)", "species": "SiH2Cl2 (dichlorosilane), after a reaction on the surface. It is split into ClH2Si (bonded to the surface's Al and N) and Cl (bonded to the surface's Al). Within the adsorbate 1 Si–Cl bond opened.", "structure_from": "r²SCAN+rVV10 in our DFT code relaxed it, after a search with a learned potential. That search was for the whole adsorbate and met this product on the way, so other products may lie lower, and the barrier to it wasn't calculated. In that functional it lies at -3.96 eV from the clean slab and the free adsorbate.", "series": ["Core levels of the products of the adsorption of the chlorosilanes on bare AlN(10-10), changing the number of Cl", "Core levels of the products of the adsorption of the disubstituted silanes, SiH2X2, on bare AlN(10-10), changing the group X", "Core levels of the products of the adsorption of SiH2Cl2 on the bare nonpolar faces of hexagonal semiconductors, changing the compound", "Core levels of the products of the adsorption of SiH2Cl2 on AlN(10-10), changing how the surface is ended"], "slab": "The slab was cut from the bulk crystal, with 4 bilayers and a bare, relaxed back. The lowest 2 are held. Here its cell has 48 Al, 48 N, Si, 2 H and 2 Cl in all, on 0.93 nm², which makes 1.08 of the added species per nm².", "definition": "A binding energy is the energy that takes one electron out of that atom's core shell, with the other electrons relaxed and the nuclei held, as in the main line of an X-ray photoelectron spectrum (XPS). It counts from the clean face's vacuum level, with the substrate's own lines held where they are on the clean face, as spectra are aligned in practice. A measured spectrum counts from the sample's Fermi level, and so lies several eV lower, so it's the distances between the lines here, the substrate's included, that compare with one. A shift is this line less the other, so that a positive one is a higher binding energy. Its initial-state part is the change in the depth of the shell's Kohn–Sham level without a hole, and its final-state part is the rest, which is negative where the hole is better screened. Satellites, multiplets and vibrations are left out.", "method": "Plane-wave PAW DFT in VASP 6.6.1, in r²SCAN, HSE06 and PBEsol, all on that one structure, with a cutoff of 450 eV, real-space projectors, Gaussian smearing of 0.05 eV, the Γ point, and the Coulomb kernel cut off across the vacuum. The PAW files are Al_GW, N_GW, Si_GW, H and Cl_GW. Each energy is the difference of two self-consistent total energies, with and without the hole (ΔSCF). The hole is spherical and has no spin, and the rest of the core is frozen. The runs have no spin. The electron leaves the slab. Our own classical correction turns the thin slab, with a hole in every cell, into a thick solid with one hole. It treats the hole as a charge in a layered dielectric (after Komsa and Pasquarello, Phys. Rev. Lett. 110, 095505, 2013), whose permittivity is the slab's own answer to a field in r²SCAN. With a hole the bands' fillings are held, with few or no empty bands, so VASP's warnings of too few bands and of their order are expected. The energy is minimised until a step gains under 3 meV, or for at most 16 steps (twice, if those still gain over 30), in PBEsol from the ground state's orbitals, and then in each other functional from the last one's. That aims at the state which grows out of the ground state, though where the hole pulls an empty level down, electrons can drift into it. Charges are Bader's, from critic2, and count the hole's own. They're only a rough guide to a shift, since a hole makes its atom's basin swell, and the border between two atoms of one element moves easily. So a species' gain of Bader electrons overstates what the hole draws from the slab, most of all where its atom is bonded to the surface. A bond here is a distance within about 0.4 Å of the sum of two covalent radii. For H that is 0.3 Å, so a line's fragment may be named without an H that bridges to the surface.", "scale": "The calculation gives only differences, so each functional is made to match one measured line of each element, which no shift depends on: Si 2p3/2 at 107.1 eV in SiH4 gas (our estimate from the 107.3 eV that Ozaki et al., 2016 give for Si 2p, which we take for the doublet's centre); Cl 2p3/2 at 207.39 eV in HCl gas (as given by Beach, 1985); Al 2p3/2 at 72.7 eV from the Fermi level in aluminium (as given by Preobrajenski et al., 2021), with HSE06 made to match r²SCAN on AlCl3 gas instead; N 1s at 405.52 eV in NH3 gas (as given by Jana and Herbert, 2023). ", "known_errors": "Our lab check was on OH, water and small molecules on oxides, half of them on TiO₂. r²SCAN missed 14 measured shifts between two lines of one element in one sample by 0.30 eV on average, or 11% of their mean size (HSE06 by 0.31 eV and PBEsol by 0.29 eV), and by 1.1 at most, and had the right sign in 14 of the 14 of 0.2 eV or more. It missed 4 distances between lines of unlike elements by 0.34 eV on average, or 0.16% (HSE06 by 0.26 eV and PBEsol by 0.53 eV), and by 0.5 at most. That met our own marks. It had no case like this one, with such a species on this sort of substrate, so these values' errors may be larger. The scale of Al is set in a metallic crystal, and carries over to other materials less well. On such scales r²SCAN's binding energies of gases were off from measurements by -0.1 to +0.1 eV for Sn, -1.2 to -0.3 eV for Ti, -1.1 to -0.3 eV for Cr, +0.3 to +0.4 eV for Fe and +0.2 to +0.9 eV for Co (at most 0.3%), and no other element was tested. A distance between such a line and another element's has that error too, and shifts between like compounds should be surer. On the molecules by which we chose the PAW files, r²SCAN's shifts differed on average from those of all-electron PySCF, whose whole core relaxes, by 0.18 eV for Si (7%; 6 molecules; 0.11 eV in the final-state part alone), 0.09 eV for Cl (3%; 7 molecules; 0.03 eV in the final-state part alone), 0.15 eV for Al (6%; 6 molecules; 0.09 eV in the final-state part alone) and 0.04 eV for N (1%; 8 molecules; 0.02 eV in the final-state part alone). In tests on a few insulators and semiconductors, a line moved by 0.03 eV on average and 0.16 at most with the holes twice as far apart, at the same coverage (21 holes, in PBEsol); by 0.03 eV on average and 0.10 at most with a thicker slab (9 holes, in PBEsol); by 0.01 eV on average and 0.08 at most with a finer k-mesh (15 holes, in PBEsol); by 0.03 eV on average and 0.13 at most with a cutoff of 600 eV and exact projectors (9 holes, in r²SCAN). Between our thin slabs of one compound, the distance of the substrate's own lines from each other varies by up to about 0.4 eV (0.7 in SrTiO₃). No shift of a surface species from a free molecule was checked against measurements, and such a one also has the error of the face's vacuum level. The lines are for this coverage, and include the field of the species in the other cells. In three PBEsol tests outside metals, a quarter of the coverage moved a line by 0.14 to 0.37 eV, or 14 to 27% of the species' change to the vacuum level. A line also depends on its structure: bonds 0.02 Å shorter moved one molecule's Hf 4f by 0.22 eV.", "substrate": {"about": "Its own lines are of a hole on one atom near the clean slab's middle, which is only 4 Å under its outermost atoms, moved by their initial-state shifts to the mean of that element's atoms there.", "binding_energy_eV": {"Al 2p3/2": {"r²SCAN": 77.53, "HSE06": 77.4, "PBEsol": 77.48}, "N 1s": {"r²SCAN": 401.11, "HSE06": 401.12, "PBEsol": 401.35}}, "electronic_permittivity_in_the_slab's_middle_in_r²SCAN": 4.4, "change_of_the_vacuum_level_from_the_clean_face's_in_r²SCAN_eV": 0.21}, "lines": [{"line": "Si 2p3/2", "atom": "Si1", "which_is": "Si in ClH2Si, bonded to 2 H and Cl, and to N of the surface", "atoms_like_it_with_itself": 1, "bond_lengths_ang": {"H": [1.47, 1.47], "Cl": [2.29], "surface N": [1.73]}, "height_over_the_clean_face's_outermost_heavy_atom_ang": 1.9, "binding_energy_eV": {"r²SCAN": 106.8, "HSE06": 106.85, "PBEsol": 106.7}, "shifts": [{"from": "free SiH2Cl2's Si bonded to 2 H and 2 Cl", "eV": {"r²SCAN": -2.05, "HSE06": -2.03, "PBEsol": -2.04}, "initial-state_part_in_r²SCAN_eV": -0.58, "final-state_part_in_r²SCAN_eV": -1.47}], "in_r²SCAN": {"bader_charge_without_and_with_the_hole_e": [2.72, 2.07], "species'_gain_of_bader_electrons_with_the_hole": 0.43, "correction_for_the_hole's_images_already_included_eV": 3.63}}, {"line": "Cl 2p3/2", "atom": "Cl2", "which_is": "Cl in ClH2Si, bonded to Si, and to Al of the surface", "atoms_like_it_with_itself": 1, "bond_lengths_ang": {"Si": [2.29], "surface Al": [2.28]}, "height_over_the_clean_face's_outermost_heavy_atom_ang": 2.1, "binding_energy_eV": {"r²SCAN": 205.02, "HSE06": 204.97, "PBEsol": 205.0}, "shifts": [{"from": "free SiH2Cl2's Cl bonded to Si", "eV": {"r²SCAN": -1.43, "HSE06": -1.47, "PBEsol": -1.46}, "initial-state_part_in_r²SCAN_eV": 0.2, "final-state_part_in_r²SCAN_eV": -1.63}], "in_r²SCAN": {"bader_charge_without_and_with_the_hole_e": [-0.81, -0.05], "species'_gain_of_bader_electrons_with_the_hole": 0.18, "correction_for_the_hole's_images_already_included_eV": 3.63}}, {"line": "Cl 2p3/2", "atom": "Cl3", "which_is": "Cl, bonded to Al of the surface", "atoms_like_it_with_itself": 1, "bond_lengths_ang": {"surface Al": [2.18]}, "height_over_the_clean_face's_outermost_heavy_atom_ang": 2.2, "binding_energy_eV": {"r²SCAN": 204.19, "HSE06": 204.13, "PBEsol": 204.22}, "shifts": [{"from": "free SiH2Cl2's Cl bonded to Si", "eV": {"r²SCAN": -2.27, "HSE06": -2.31, "PBEsol": -2.23}, "initial-state_part_in_r²SCAN_eV": -0.66, "final-state_part_in_r²SCAN_eV": -1.61}], "in_r²SCAN": {"bader_charge_without_and_with_the_hole_e": [-0.8, -0.02], "species'_gain_of_bader_electrons_with_the_hole": 0.17, "correction_for_the_hole's_images_already_included_eV": 3.65}}, {"line": "Al 2p3/2", "atom": "Al4", "which_is": "surface Al bonded to 3 N, and to Cl of the species", "atoms_like_it_with_itself": 1, "bond_lengths_ang": {"N": [1.77, 1.88, 1.88], "species Cl": [2.28]}, "height_over_the_clean_face's_outermost_heavy_atom_ang": -0.1, "binding_energy_eV": {"r²SCAN": 78.01, "HSE06": 77.9, "PBEsol": 77.93}, "shifts": [{"from": "the substrate's own line", "eV": {"r²SCAN": 0.47, "HSE06": 0.5, "PBEsol": 0.45}, "initial-state_part_in_r²SCAN_eV": 0.32, "final-state_part_in_r²SCAN_eV": 0.15}], "in_r²SCAN": {"bader_charge_without_and_with_the_hole_e": [2.39, 2.65], "correction_for_the_hole's_images_already_included_eV": 3.33}}, {"line": "Al 2p3/2", "atom": "Al5", "which_is": "surface Al bonded to 3 N, and to Cl of the species", "atoms_like_it_with_itself": 1, "bond_lengths_ang": {"N": [1.84, 1.84, 1.96], "species Cl": [2.18]}, "height_over_the_clean_face's_outermost_heavy_atom_ang": 0.0, "binding_energy_eV": {"r²SCAN": 78.79, "HSE06": 78.68, "PBEsol": 78.65}, "shifts": [{"from": "the substrate's own line", "eV": {"r²SCAN": 1.26, "HSE06": 1.28, "PBEsol": 1.17}, "initial-state_part_in_r²SCAN_eV": 1.08, "final-state_part_in_r²SCAN_eV": 0.18}], "in_r²SCAN": {"bader_charge_without_and_with_the_hole_e": [2.41, 2.67], "correction_for_the_hole's_images_already_included_eV": 3.38}}, {"line": "N 1s", "atom": "N6", "which_is": "surface N bonded to 3 Al, and to Si of the species", "atoms_like_it_with_itself": 1, "bond_lengths_ang": {"Al": [1.95, 1.95, 1.96], "species Si": [1.73]}, "height_over_the_clean_face's_outermost_heavy_atom_ang": 0.1, "binding_energy_eV": {"r²SCAN": 402.37, "HSE06": 402.38, "PBEsol": 402.53}, "shifts": [{"from": "the substrate's own line", "eV": {"r²SCAN": 1.26, "HSE06": 1.26, "PBEsol": 1.18}, "initial-state_part_in_r²SCAN_eV": 0.99, "final-state_part_in_r²SCAN_eV": 0.27}], "in_r²SCAN": {"bader_charge_without_and_with_the_hole_e": [-2.37, -1.77], "correction_for_the_hole's_images_already_included_eV": 3.43}}], "agreement_of_the_functionals": {"shifts_whose_sign_they_agree_on": 6, "shifts_whose_sign_they_disagree_on": 0, "their_mean_span": "0.06 eV, or 4% of the shifts' mean size"}, "clean_face's_top_atoms'_binding_energies_in_r²SCAN_eV": ["N bonded to 3 Al, 0.0 Å deep: 400.17", "Al bonded to 3 N, 0.2 Å deep: 78.31", "Al bonded to 4 N, 0.8 Å deep: 77.14", "N bonded to 4 Al, 0.8 Å deep: 401.69"], "structure": {"about": "In Å, with z along the outward normal. The atoms with lines are numbered, and the rest of the species and the slab's nearest atoms follow.", "cell_ang": [[10.556, 0.0, 0.0], [-4.685, 8.773, 0.0], [0.0, 0.0, 22.0]], "atoms": ["Si1 0.00 0.00 0.00", "Cl2 -1.07 2.01 0.25", "Cl3 1.22 -2.31 0.30", "Al4 -1.42 2.66 -1.91", "Al5 1.04 -1.95 -1.84", "N6 0.12 -0.23 -1.71", "H 1.18 0.49 0.72", "H -1.07 -0.70 0.72", "N -2.25 4.22 -1.94", "N -0.10 -3.12 -2.71", "N 2.64 -1.65 -2.71", "N -2.41 1.26 -2.69", "N 0.29 2.70 -2.69", "Al -1.57 -0.43 -2.65", "Al 1.23 1.07 -2.65", "Al -3.89 3.97 -2.66", "Al -1.14 5.44 -2.65", "Al -2.72 1.82 -4.52", "Al 0.00 3.27 -4.52", "Al -0.37 -2.58 -4.52", "Al 2.35 -1.13 -4.52", "Al 1.31 4.09 -2.05", "Al -4.13 1.18 -2.05", "N 2.84 1.24 -1.84", "N -2.61 -1.67 -1.84", "Al 3.68 -0.30 -2.05", "Al -1.80 -3.23 -2.05", "N -1.25 -0.91 -4.47", "N 1.45 0.53 -4.47", "N -3.62 3.47 -4.52", "N -0.87 4.94 -4.52", "N 0.50 5.64 -1.87"]}, "run_times": ["the ground state of a slab in VASP, in PBEsol and then r²SCAN and then HSE06, with its answer to a field (101 atoms): 574 s on 16 vCPUs (AMD EPYC).", "a core hole of a slab in VASP, in PBEsol and then r²SCAN and then HSE06, 6 runs (101 atoms): 236 to 381 s each on 16 vCPUs (AMD EPYC, Intel Xeon)."]}